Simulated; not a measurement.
{"formula": "LaPd2Ga3", "space_group": "P6/mmm", "property": "surface energy and work function", "of": {"face": "(1 0 -1 1)", "termination": "half a plane of Ga, with Pd at 0.53 Å beneath it as cut"}, "method": {"name": "r²SCAN on a slab", "program": "dft", "known_error": "In our r²SCAN tests, work functions were 0.2 eV too low on average and up to 0.7 (37 faces of 16 crystals), and five elements' mean surface energies within 21% of measurement; compounds' are untested."}, "notes": ["The surface stress is rough: in our test on one face of a metal, it went from 0.8 to 1.9 N/m with the mesh and the thickness.", "The cut leaves half of one plane on each side, and a face that ends in a whole plane can have very different values.", "The slab is bare and stoichiometric. A learned potential (PET-OMat) chose its cut and starting positions, from which r²SCAN relaxed it. A reconstruction may have been missed, and no other thickness was tried."], "structure": {"cell": {"a": 5.434, "c": 4.301}, "sites": [["La", "1a", 0, 0, 0], ["Pd", "2c", "1/3", "2/3", 0], ["Ga", "3g", 0.5, 0, 0.5]], "relaxed_in": "r²SCAN", "starting_structure": "a measured one from the Crystallography Open Database", "slab": {"atoms": 60, "thickness_A": 15.9, "surface_cell": {"a": 6.93, "b": 10.35, "gamma": 75.1}}}, "values": {"surface_energy_J_per_m2": 1.29, "work_function_eV": 4.1, "tensile_surface_stress_averaged_over_directions_N_per_m": 0.7, "outer_atoms_move_out_from_slab_middle_A": {"Ga": -0.2}}, "ground_state": {"method": "r²SCAN", "program": "dft", "energy_above_hull_meV_per_atom": 20, "magnetic_order": "none"}, "notes_on_the_results": {"notes": ["The cut breaks 17.3 La–Ga (3.47 Å), 17.3 Pd–Ga (2.66 Å), 5.8 Ga–Ga (2.72 Å), 5.8 La–Pd (3.14 Å) and 5.8 Pd–Pd (3.14 Å) bonds per nm², for the two new faces together.", "Another cut of this face gives 1.33 J/m², as the mean of its two sides.", "Another cut of this face gives 1.32 J/m², as the mean of its two sides."]}, "run_times": {"this_property": ["The learned potential PET-OMat, first guess at the structure, which DFT may not use (6 atoms): 9 s on 4 vCPUs (AMD EPYC).", "The learned potential PET-OMat, screening and relaxations of candidate slabs, 3 runs (at most 112 atoms): from 31 s (1 face) to 2.2 min (12 faces) on 16 vCPUs (Intel Xeon), summing to 3.4 min.", "r²SCAN relaxation in a fixed cell, 6 runs (cell with vacuum): from 24 s (24 atoms, 49 k-points, 5 steps) to 4.7 min (60 atoms, 24 k-points, 5 steps) on 16 vCPUs (AMD EPYC), summing to 13 min.", "r²SCAN single point, 8 runs: from 19 s (24 atoms, 100 k-points, cell with vacuum) to 6.5 min (60 atoms, 48 k-points, cell with vacuum) on 16 vCPUs (AMD EPYC), summing to 16 min.", "r²SCAN single point, 3 runs (6 atoms): from 19 s (1,600 k-points) to 55 s (2,100 k-points) on 4 vCPUs (AMD EPYC), summing to 2.1 min.", "Together these used 8.8 vCPU-hours.", "These runs were for 6 cuts of its faces together."]}}